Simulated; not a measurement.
{"formula": "LaPdSb", "space_group": "P6_3/mmc", "property": "surface energy and work function", "of": {"face": "(1 0 -1 0)", "termination": "half a plane of La, with PdSb at 1.33 Å beneath it as cut"}, "method": {"name": "r²SCAN+rVV10 on a slab", "program": "dft", "known_error": "In our r²SCAN tests, work functions were 0.2 eV too low on average and up to 0.7 (37 faces of 16 crystals), and five elements' mean surface energies within 21% of measurement; compounds' are untested."}, "notes": ["The surface stress is rough: in our test on one face of a metal, it went from 0.8 to 1.9 N/m with the mesh and the thickness.", "The cut leaves half of one plane on each side, and a face that ends in a whole plane can have very different values.", "The cut breaks 15.9 La–Pd (3.36 Å), 15.9 La–Sb (3.36 Å) and 5.3 Pd–Sb (2.66 Å) bonds per nm², for the two new faces together.", "The slab is bare and stoichiometric. A learned potential (PET-OMat) chose its cut and starting positions, from which r²SCAN+rVV10 relaxed it, with its middle held. A reconstruction may have been missed, and no other thickness was tried.", "The values leave out spin–orbit coupling."], "values": {"surface_energy_J_per_m2": 1.45, "work_function_eV": 1.76, "tensile_surface_stress_averaged_over_directions_N_per_m": -0.4, "outer_atoms_move_out_from_slab_middle_A": {"La": -0.33}}, "structure": {"cell": {"a": 4.612, "c": 8.206}, "sites": [["La", "2a", 0, 0, 0], ["Pd", "2c", "1/3", "2/3", 0.25], ["Sb", "2d", "1/3", "2/3", 0.75]], "relaxed_in": "r²SCAN+rVV10", "starting_structure": "a calculated one from the Materials Project", "slab": {"atoms": 24, "thickness_A": 16.0, "surface_cell": {"a": 4.61, "b": 8.21, "gamma": 90.0}}}, "ground_state": {"method": "r²SCAN+rVV10", "program": "dft", "energy_above_hull_meV_per_atom": 0, "magnetic_order": "none"}, "run_times": {"this_property": ["The learned potential PET-OMat, first guess at the structure, which DFT may not use (6 atoms): 8 s on 4 vCPUs (Intel Xeon).", "The learned potential PET-OMat, screening and relaxations of candidate slabs, 3 runs (at most 112 atoms): from 32 s (1 face) to 4.5 min (13 faces) on 16 vCPUs (AMD EPYC), summing to 7.2 min.", "r²SCAN+rVV10 relaxation in a fixed cell, 3 runs (cell with vacuum): from 54 s to 1.7 min (both of those: 24 atoms, 40 k-points, 6 steps) on 16 vCPUs (AMD EPYC), summing to 3.9 min.", "r²SCAN+rVV10 single point, 4 runs: from 30 s (12 atoms, 672 k-points) to 96 s (24 atoms, 84 k-points, cell with vacuum) on 16 vCPUs (AMD EPYC), summing to 4.2 min.", "r²SCAN+rVV10 single point, 2 runs (6 atoms): 63 s (1,428 k-points) and 1.7 min (1,380 k-points) on 4 vCPUs (AMD EPYC).", "Together these used 4.3 vCPU-hours.", "These runs were for 3 cuts of its faces together."]}}